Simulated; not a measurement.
{"formula": "Ti4Ni2Ga5", "space_group": "P2/m", "property": "magnetic moments under pressure", "method": {"name": "r²SCAN, from cells of slightly less and more volume with the shape and atoms relaxed, at 0 K", "program": "dft", "known_error": "In our tests of r²SCAN on three strongly magnetic metals, the net moment's fall with pressure was within 12% of the measured one in two of them, but three times too small in YFe₂, and in 29 crystals whose d ln m/d ln V was 1 or more, another meta-GGA found no magnetic order in half, and typically differed by a factor of two in the rest."}, "caution": "The crystal's structure or ground state is in some doubt; see the notes after the results.", "structure": {"cell": {"a": 6.639, "b": 2.887, "c": 8.522, "beta": 94.5}, "sites": [["Ti", "2m", 0.2542, 0, 0.5557], ["Ti", "2m", 0.3297, 0, 0.1262], ["Ni", "2n", 0.4324, 0.5, 0.3617], ["Ga", "1b", 0, 0.5, 0], ["Ga", "2n", 0.0547, 0.5, 0.3116], ["Ga", "2n", 0.32, 0.5, 0.8425]], "relaxed_in": "r²SCAN", "starting_structure": "a calculated one from the Alexandria database"}, "values": {"log_moment_slope_with_log_volume": 0.51, "hydrostatic_bulk_modulus_GPa": 128}, "ground_state": {"method": "r²SCAN", "program": "dft", "energy_above_hull_meV_per_atom": 60, "magnetic_order": "antiferromagnetic"}, "notes_on_the_results": {"notes": ["With 2% less and more volume (steps of 0.02 in ln V), and the shape and atoms relaxed, in the same magnetic order, the pressure changes by +2.67 and −2.45 GPa, which is a bulk modulus of 128 GPa. Each 1% of volume changes a by 0.30%, b by 0.46% and c by 0.23%, and the angles too.", "The integral of the spin density's size, which is 0.24 μB per atom, changes by −0.94% when squeezed and by +1.11% when stretched, so d ln m/d ln V is 0.51.", "The remaining notes are on the crystal's structure and ground state.", "Only some starts reach its moments, and DFT often gives such a metal moments that the real one lacks, so this one's may not be real."]}, "run_times": {"this_property": ["r²SCAN relaxation in a fixed cell, 7 runs (22 atoms, 280 k-points, spin-polarised): from 60 s (2 steps) to 2.5 min (4 steps) on 16 vCPUs (Intel Xeon), summing to 11 min."]}}